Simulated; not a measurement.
{"formula": "Cs2KAlSb2", "space_group": "Ibam", "property": "electric field gradients and quadrupole couplings", "method": {"name": "r²SCAN+rVV10", "program": "dft", "known_error": "In our tests on 74 crystals, 83 quadrupole couplings of various elements lay typically 10% from the measured ones, and within 25% four times in five, though small ones can be far off."}, "notes": ["The gradients are for atoms at rest. Vzz is the tensor's principal value of largest size. A coupling is the size of eQVzz/h, for the isotope's tabulated quadrupole moment Q (Stone, IAEA, INDC(NDS)-0833, 2021).", "Spin–orbit coupling is left out, which can move the gradients at and beside Sb. In our tests it moved some heavy elements' by next to nothing, and Bi's in Bi₂Se₃ by over half.", "The remaining notes are on the crystal's structure and ground state.", "The gap in r²SCAN+rVV10 is typically 20 to 30% too narrow, by our tests."], "caution": "Some of these results are doubtful; see the notes after them.", "values": {"sites": {"Cs": {"Vzz_1e21_V_per_m2": -7.82, "asymmetry": 0.58, "isotope": "133Cs", "quadrupole_coupling_size_MHz": 0.648, "highest_NQR_line_MHz": 0.134}, "K": {"Vzz_1e21_V_per_m2": -2.77, "asymmetry": 0.85, "isotope": "39K", "quadrupole_coupling_size_MHz": 4.04, "highest_NQR_line_MHz": 2.25}, "Al": {"Vzz_1e21_V_per_m2": 0.098, "asymmetry": 0.4, "isotope": "27Al", "quadrupole_coupling_size_MHz": 0.347, "highest_NQR_line_MHz": 0.101}, "Sb": {"Vzz_1e21_V_per_m2": -18.2, "asymmetry": 0.26, "Vzz_axis": "at 89° to its shortest bond (to Al)", "isotope": "121Sb", "quadrupole_coupling_size_MHz": 239, "highest_NQR_line_MHz": 70.7}}}, "structure": {"cell": {"a": 7.977, "b": 16.499, "c": 7.288}, "sites": [["Cs", "8j", 0.2525, 0.3278, 0], ["K", "4a", 0, 0, 0.25], ["Al", "4b", 0.5, 0, 0.25], ["Sb", "8j", 0.1839, 0.589, 0]], "relaxed_in": "r²SCAN+rVV10", "starting_structure": "a calculated one from the Open Quantum Materials Database"}, "ground_state": {"method": "r²SCAN+rVV10", "program": "dft", "energy_above_hull_meV_per_atom": 0, "magnetic_order": "none"}, "notes_on_the_results": {"notes": ["By Löwdin's projections, Sb's p orbital along the axis of Vzz holds 1.51 electrons, and the two across it 1.24 each on average. These counts move charge from anions to cations, so they compare only between sites with like neighbours, and to about 0.03 electron. In our tests such counts followed large changes of a gradient, but not always those of about 10%.", "Where the asymmetry is near 1, Vzz's sign and axis say little."]}, "run_times": {"this_property": ["r²SCAN+rVV10 single point with electric field gradients (12 atoms, 75 k-points): 26 s on 4 vCPUs (AMD EPYC).", "r²SCAN+rVV10 single point (12 atoms, 75 k-points): 33 s on 4 vCPUs (AMD EPYC).", "Together these used 3.9 vCPU-minutes."]}}